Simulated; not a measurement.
{"formula": "TiAl", "space_group": "P4/mmm", "property": "magnetic ground state among collinear orders", "method": {"name": "r²SCAN", "program": "dft", "known_error": "On metals with no moment on V to Ni or in an f shell in our tests, it told rightly whether a magnet has a net moment or is an antiferromagnet in 4 of 7, gave moments to 7 of 18 that have no magnetic order, and made weak magnets' moments several times too large."}, "notes": ["The moments are spins alone, and a site's is that within a sphere whose radius is about 0.4 of its atom's shortest bond."], "caution": "Some of these results are doubtful; see the notes after them.", "values": {"magnetic_order": "antiferromagnetic", "kind_of_order_is_decided_in_this_method": false, "net_moment_μB_per_formula_unit": 0.0, "site_moments_μB": {"Ti": [0.36, -0.36]}, "list_of_orders": [{"order": "the ground state's order (spins opposed in all of the Ti–Ti pairs at 2.81 Å)", "energy_meV_per_magnetic_atom": -1.4}, {"order": "no moments", "energy_meV_per_magnetic_atom": 0}]}, "structure": {"cell": {"a": 2.81, "c": 4.075}, "sites": [["Ti", "1a", 0, 0, 0], ["Al", "1d", 0.5, 0.5, 0.5]], "relaxed_in": "r²SCAN", "starting_structure": "a calculated one from the Materials Project"}, "ground_state": {"method": "r²SCAN", "program": "dft", "energy_above_hull_meV_per_atom": 0}, "notes_on_the_results": {"notes": ["By their coarse meshes of k-points, the list's energies can be several meV off.", "The magnetic order is undecided, since the lowest states are too close to rank with confidence. The values are for one of them. Spins are opposed in all of the Ti–Ti pairs at 2.81 Å and in none at 3.97 Å. The spins form alternating (111) layers, 1.8 Å apart. Only some starts reach its moments, and DFT often gives such a metal moments that the real one lacks, so this one's may not be real.", "This is the lowest state found from eight collinear starts. The list's distances and energies, per Ti, are from rougher runs with fewer k-points, on the structure relaxed from parallel spins. With the two compared states relaxed and with the full k-points, this state lies 1.1 meV per Ti below the state without moments."]}}